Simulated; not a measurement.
{"formula": "Ba2SbO2SBr", "space_group": "P2_1/m", "property": "spin–orbit splittings at the band edges", "method": {"name": "r²SCAN with spin–orbit coupling", "program": "dft", "known_error": "In our tests on 11 semiconductors with no atom heavier than tellurium, r²SCAN's split-off energies were typically 5% under the measured ones (in Carrier and Wei, arXiv:cond-mat/0403409), while its gaps are usually too narrow, and its spin splittings have had only one test against measurement (Sakano et al., arXiv:1205.3005)."}, "notes": ["The bands, and so the gap, were made self-consistent with spin–orbit coupling, with no atom moved.", "The crystal has an inversion, which with time reversal keeps every level twofold, so no band's spins are split.", "Coordinates of k are in the reciprocal axes of the conventional cell.", "The remaining notes are on the crystal's structure and ground state.", "The gap in r²SCAN+rVV10 is typically 20 to 30% too narrow, by our tests."], "values": {"r²SCAN_gap_without_the_coupling_eV": 3.02, "r²SCAN_gap_with_the_coupling_eV": 3.01, "valence_top_at": "near k = (0, 0.13, 0.5)", "conduction_bottom_at": "Γ", "valence_spin_splitting_meV": 0, "valence_spin_splitting_coefficient_α_eV_Å": 0, "conduction_spin_splitting_meV": 0, "conduction_spin_splitting_coefficient_α_eV_Å": 0}, "structure": {"cell": {"a": 7.712, "b": 5.961, "c": 7.825, "beta": 92.65}, "sites": [["Ba", "2e", 0.0778, 0.25, 0.3276], ["Ba", "2e", 0.3224, 0.25, 0.8232], ["Sb", "2e", 0.6385, 0.25, 0.4753], ["O", "4f", 0.2016, 0.5103, 0.5769], ["S", "2e", 0.478, 0.25, 0.1995], ["Br", "2e", 0.8896, 0.25, 0.8948]], "relaxed_in": "r²SCAN+rVV10", "starting_structure": "a calculated one from the Open Quantum Materials Database"}, "ground_state": {"method": "r²SCAN+rVV10", "program": "dft", "energy_above_hull_meV_per_atom": 11, "magnetic_order": "none"}, "notes_on_the_results": {"notes": ["Without the coupling, neither edge is a threefold level that lies clear of the other bands, so no split-off energy is given."]}, "run_times": {"this_property": ["r²SCAN single point (14 atoms, 32 k-points): 19 s on 4 vCPUs (Intel Xeon).", "r²SCAN single point (14 atoms, 120 k-points): 14 s on 16 vCPUs (Intel Xeon).", "r²SCAN single point with band energies, 2 runs (14 atoms, 32 k-points): 9 s (bands at 72 k-points) and 21 s (bands at 45 k-points) on 16 vCPUs.", "r²SCAN+SOC single point with band energies (14 atoms, 32 k-points, with a search for the band edges over many further k-points): 12 s on 16 vCPUs (AMD EPYC).", "Together these used 16 vCPU-minutes."]}}